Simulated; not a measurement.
{"material": "amorphous Ti₀.₉Si₀.₁O₂ on GaN", "family": "amorphous insulators on GaN and silicon carbide", "design": {"channel": "GaN", "host": "Ti", "guest": "Si", "share": 0.1, "nitrogen": 0}, "what": "one periodic stack of amorphous Ti₀.₉Si₀.₁O₂ and GaN(0001), with two interfaces", "formula": "Ga120Ti33H18N120O83Si4", "method": "Quenched from the melt with the learned potential PET-MAD, and partly relaxed in r²SCAN with the channel's inner planes held. The barriers use this stack's line-up, HSE06 edges for the channel, and dielectric-dependent PBE0 edges for the vibrating glass. The channel is two mirrored halves, whose backs are capped with hydrogen and face each other across a gap.", "check_against_measurements": {"summary": "Barriers for holes were compared with 18 photoemission values from three groups, mostly of simple oxides on GaN. A change of insulator within one group's values was 0.63 eV off, against 1.03 eV for predicting no change, but among the metal oxides alone it was hardly better than predicting no change. Barriers for electrons failed the same check (1.6 eV off, no better than no change), and oxynitrides, the interface's own dipole and the other properties are unchecked.", "properties": {"barrier for holes": {"bar": "missed, with an error in a change of 0.63 eV, where 0.5 was allowed and predicting no change gives 1.03", "least_change_taken_as_resolved": "0.65 eV"}}, "failed": {"barrier for electrons": "an error in a change of 1.63 eV, against a bar of 0.50 and 1.60 for predicting no change"}}, "known_limit": "Against 12 measured cases on GaN and SiC, ten of this method's conduction edges were within about 0.8 eV, as often high as low. MgO's was about 3 eV too low, and that of an oxide of Al and Ti 1.5 eV too high. So a change in the barrier for electrons between insulators was no better than predicting none.", "caveats": ["By our own rule, a cell is partly crystallised if its cations' strongest Bragg peak is over half a perfect crystal's. Glassy ones have 0.15 to 0.4 of it, and some lie between.", "The hybrid's gaps of these glasses can miss those of real films by about 2 eV either way. Silica's is 9.9 eV against a measured 8.9 (Afanas'ev and Stesmans, 2000), and MgO's barriers on GaN are 2.3 eV for holes and 0.1 for electrons, against a measured 1.2 and 2.8 (Supardan and colleagues, 2019)."], "against_photoemission": "This very pair wasn't compared. In the check's TiO₂ on GaN, the insulator's conduction edge over the channel's valence edge is 0.53 eV above one group's measured value, and the barrier for holes is 0.34 eV above one group's measured value. This design may miss by another amount.", "quench_ps": 13.8, "partly_crystallised": false, "strongest_bragg_peak_of_the_cations": 0.249, "barriers_ev": {"electrons": 0.471, "holes": 1.376}, "r2scan_gap_at_one_k_point_ev": 1.789, "largest_force_left_ev_angstrom": 0.04, "structure_from_learned_potential": {"lattice_angstrom": [[9.567, 5.524, 0.0], [-9.567, 5.524, 0.0], [0.0, 0.0, 45.456]], "sites_fractional": [["Ga", 0.9947, 0.5016, 0.6159], ["Ga", 0.1629, 0.8311, 0.6161], ["Ga", 0.9972, 0.0004, 0.6163], ["Ga", 0.1641, 0.3312, 0.6165], ["Ga", 0.3262, 0.6643, 0.6179], ["Ga", 0.3273, 0.161, 0.6184], ["Ga", 0.4958, 0.5003, 0.6187], ["Ga", 0.661, 0.8324, 0.6157], ["Ga", 0.4973, 0.0012, 0.6183], ["Ga", 0.6625, 0.3374, 0.6184], ["Ga", 0.83, 0.6659, 0.618], ["Ga", 0.8343, 0.1694, 0.6181], ["N", 0.1641, 0.6655, 0.6022], ["N", 0.3311, 0.9981, 0.6024], ["N", 0.1638, 0.1657, 0.6031], ["N", 0.3296, 0.4999, 0.6033], ["N", 0.4931, 0.8317, 0.6041], ["N", 0.492, 0.3313, 0.6042], ["N", 0.6612, 0.6631, 0.6029], ["N", 0.8295, 0.0026, 0.6023], ["N", 0.6659, 0.1699, 0.605], ["N", 0.828, 0.5004, 0.6026], ["N", 0.9976, 0.8327, 0.6028], ["N", 1.0, 0.3364, 0.6031], ["Ga", 0.1669, 0.6667, 0.5599], ["Ga", 0.3332, 0.9999, 0.5602], ["Ga", 0.1667, 0.1663, 0.5602], ["Ga", 0.3333, 0.5003, 0.5605], ["Ga", 0.4986, 0.8331, 0.5606], ["Ga", 0.4986, 0.3331, 0.561], ["Ga", 0.6659, 0.6655, 0.5604], ["Ga", 0.8331, 0.0008, 0.56], ["Ga", 0.6667, 0.1673, 0.5611], ["Ga", 0.8323, 0.5003, 0.5601], ["Ga", 0.9996, 0.8329, 0.5602], ["Ga", 0.0001, 0.3337, 0.5602], ["N", 0.0, 0.5, 0.546], ["N", 0.1667, 0.8333, 0.546], ["N", 0.0, 0.0, 0.546], ["N", 0.1667, 0.3333, 0.546], ["N", 0.3333, 0.6667, 0.546], ["N", 0.3333, 0.1667, 0.546], ["N", 0.5, 0.5, 0.546], ["N", 0.6667, 0.8333, 0.546], ["N", 0.5, 0.0, 0.546], ["N", 0.6667, 0.3333, 0.546], ["N", 0.8333, 0.6667, 0.546], ["N", 0.8333, 0.1667, 0.546], ["Ga", 0.0, 0.5, 0.503], ["Ga", 0.1667, 0.8333, 0.503], ["Ga", 0.0, 0.0, 0.503], ["Ga", 0.1667, 0.3333, 0.503], ["Ga", 0.3333, 0.6667, 0.503], ["Ga", 0.3333, 0.1667, 0.503], ["Ga", 0.5, 0.5, 0.503], ["Ga", 0.6667, 0.8333, 0.503], ["Ga", 0.5, 0.0, 0.503], ["Ga", 0.6667, 0.3333, 0.503], ["Ga", 0.8333, 0.6667, 0.503], ["Ga", 0.8333, 0.1667, 0.503], ["N", 0.1667, 0.6667, 0.4889], ["N", 0.3333, 1.0, 0.4889], ["N", 0.1667, 0.1667, 0.4889], ["N", 0.3333, 0.5, 0.4889], ["N", 0.5, 0.8333, 0.4889], ["N", 0.5, 0.3333, 0.4889], ["N", 0.6667, 0.6667, 0.4889], ["N", 0.8333, 1.0, 0.4889], ["N", 0.6667, 0.1667, 0.4889], ["N", 0.8333, 0.5, 0.4889], ["N", 0.0, 0.8333, 0.4889], ["N", 1.0, 0.3333, 0.4889], ["Ga", 0.1667, 0.6667, 0.4458], ["Ga", 0.3333, 1.0, 0.4458], ["Ga", 0.1667, 0.1667, 0.4458], ["Ga", 0.3333, 0.5, 0.4458], ["Ga", 0.5, 0.8333, 0.4458], ["Ga", 0.5, 0.3333, 0.4458], ["Ga", 0.6667, 0.6667, 0.4458], ["Ga", 0.8333, 1.0, 0.4458], ["Ga", 0.6667, 0.1667, 0.4458], ["Ga", 0.8333, 0.5, 0.4458], ["Ga", 0.0, 0.8333, 0.4458], ["Ga", 1.0, 0.3333, 0.4458], ["N", 0.0, 0.5, 0.4318], ["N", 0.1667, 0.8333, 0.4318], ["N", 0.0, 0.0, 0.4318], ["N", 0.1667, 0.3333, 0.4318], ["N", 0.3333, 0.6667, 0.4318], ["N", 0.3333, 0.1667, 0.4318], ["N", 0.5, 0.5, 0.4318], ["N", 0.6667, 0.8333, 0.4318], ["N", 0.5, 0.0, 0.4318], ["N", 0.6667, 0.3333, 0.4318], ["N", 0.8333, 0.6667, 0.4318], ["N", 0.8333, 0.1667, 0.4318], ["Ga", 0.0, 0.5, 0.3887], ["Ga", 0.1667, 0.8333, 0.3887], ["Ga", 0.0, 0.0, 0.3887], ["Ga", 0.1667, 0.3333, 0.3887], ["Ga", 0.3333, 0.6667, 0.3887], ["Ga", 0.3333, 0.1667, 0.3887], ["Ga", 0.5, 0.5, 0.3887], ["Ga", 0.6667, 0.8333, 0.3887], ["Ga", 0.5, 0.0, 0.3887], ["Ga", 0.6667, 0.3333, 0.3887], ["Ga", 0.8333, 0.6667, 0.3887], ["Ga", 0.8333, 0.1667, 0.3887], ["N", 0.1667, 0.6667, 0.3746], ["N", 0.3333, 1.0, 0.3746], ["N", 0.1667, 0.1667, 0.3746], ["N", 0.3333, 0.5, 0.3746], ["N", 0.5, 0.8333, 0.3746], ["N", 0.5, 0.3333, 0.3746], ["N", 0.6667, 0.6667, 0.3746], ["N", 0.8333, 1.0, 0.3746], ["N", 0.6667, 0.1667, 0.3746], ["N", 0.8333, 0.5, 0.3746], ["N", 0.0, 0.8333, 0.3746], ["N", 1.0, 0.3333, 0.3746], ["H", 0.3333, 1.0, 0.3522], ["H", 0.1667, 0.1667, 0.3522], ["H", 0.3333, 0.5, 0.3522], ["H", 0.5, 0.8333, 0.3522], ["H", 0.6667, 0.6667, 0.3522], ["H", 0.6667, 0.1667, 0.3522], ["H", 0.8333, 0.5, 0.3522], ["H", 0.0, 0.8333, 0.3522], ["H", 1.0, 0.3333, 0.3522], ["Ga", 0.9975, 0.4976, 0.9997], ["Ga", 0.1611, 0.833, 0.0008], ["Ga", 0.0022, 0.0016, 0.0019], ["Ga", 0.1641, 0.3322, 0.0011], ["Ga", 0.333, 0.6626, 0.0009], ["Ga", 0.3351, 0.1633, 0.9999], ["Ga", 0.4946, 0.4941, 0.9999], ["Ga", 0.666, 0.8307, 0.0008], ["Ga", 0.4975, 0.9935, 0.0025], ["Ga", 0.6675, 0.328, 0.9989], ["Ga", 0.833, 0.6703, 0.9993], ["Ga", 0.8339, 0.1621, 0.9998], ["N", 0.1651, 0.6651, 0.0128], ["N", 0.3314, 0.9956, 0.0149], ["N", 0.1716, 0.1685, 0.0143], ["N", 0.3306, 0.4969, 0.0151], ["N", 0.4977, 0.8285, 0.0157], ["N", 0.5026, 0.3309, 0.0134], ["N", 0.6616, 0.6611, 0.0134], ["N", 0.8327, 0.9973, 0.0146], ["N", 0.666, 0.1608, 0.0142], ["N", 0.831, 0.5008, 0.013], ["N", 0.9965, 0.8331, 0.016], ["N", 0.9971, 0.3316, 0.0148], ["Ga", 0.1665, 0.6664, 0.0566], ["Ga", 0.3328, 0.9994, 0.0574], ["Ga", 0.1678, 0.1672, 0.0572], ["Ga", 0.3332, 0.4997, 0.0575], ["Ga", 0.4998, 0.8326, 0.0578], ["Ga", 0.5008, 0.3331, 0.0566], ["Ga", 0.6662, 0.6658, 0.0567], ["Ga", 0.8331, 0.9999, 0.0573], ["Ga", 0.6671, 0.1663, 0.0571], ["Ga", 0.8329, 0.5004, 0.0564], ["Ga", 0.9993, 0.8331, 0.0578], ["Ga", 0.9996, 0.3332, 0.0572], ["N", 0.0, 0.5, 0.0712], ["N", 0.1667, 0.8333, 0.0712], ["N", 0.0, 0.0, 0.0712], ["N", 0.1667, 0.3333, 0.0712], ["N", 0.3333, 0.6667, 0.0712], ["N", 0.3333, 0.1667, 0.0712], ["N", 0.5, 0.5, 0.0712], ["N", 0.6667, 0.8333, 0.0712], ["N", 0.5, 0.0, 0.0712], ["N", 0.6667, 0.3333, 0.0712], ["N", 0.8333, 0.6667, 0.0712], ["N", 0.8333, 0.1667, 0.0712], ["Ga", 0.0, 0.5, 0.1143], ["Ga", 0.1667, 0.8333, 0.1143], ["Ga", 0.0, 0.0, 0.1143], ["Ga", 0.1667, 0.3333, 0.1143], ["Ga", 0.3333, 0.6667, 0.1143], ["Ga", 0.3333, 0.1667, 0.1143], ["Ga", 0.5, 0.5, 0.1143], ["Ga", 0.6667, 0.8333, 0.1143], ["Ga", 0.5, 0.0, 0.1143], ["Ga", 0.6667, 0.3333, 0.1143], ["Ga", 0.8333, 0.6667, 0.1143], ["Ga", 0.8333, 0.1667, 0.1143], ["N", 0.1667, 0.6667, 0.1284], ["N", 0.3333, 1.0, 0.1284], ["N", 0.1667, 0.1667, 0.1284], ["N", 0.3333, 0.5, 0.1284], ["N", 0.5, 0.8333, 0.1284], ["N", 0.5, 0.3333, 0.1284], ["N", 0.6667, 0.6667, 0.1284], ["N", 0.8333, 1.0, 0.1284], ["N", 0.6667, 0.1667, 0.1284], ["N", 0.8333, 0.5, 0.1284], ["N", 0.0, 0.8333, 0.1284], ["N", 1.0, 0.3333, 0.1284], ["Ga", 0.1667, 0.6667, 0.1714], ["Ga", 0.3333, 1.0, 0.1714], ["Ga", 0.1667, 0.1667, 0.1714], ["Ga", 0.3333, 0.5, 0.1714], ["Ga", 0.5, 0.8333, 0.1714], ["Ga", 0.5, 0.3333, 0.1714], ["Ga", 0.6667, 0.6667, 0.1714], ["Ga", 0.8333, 1.0, 0.1714], ["Ga", 0.6667, 0.1667, 0.1714], ["Ga", 0.8333, 0.5, 0.1714], ["Ga", 0.0, 0.8333, 0.1714], ["Ga", 1.0, 0.3333, 0.1714], ["N", 0.0, 0.5, 0.1855], ["N", 0.1667, 0.8333, 0.1855], ["N", 0.0, 0.0, 0.1855], ["N", 0.1667, 0.3333, 0.1855], ["N", 0.3333, 0.6667, 0.1855], ["N", 0.3333, 0.1667, 0.1855], ["N", 0.5, 0.5, 0.1855], ["N", 0.6667, 0.8333, 0.1855], ["N", 0.5, 0.0, 0.1855], ["N", 0.6667, 0.3333, 0.1855], ["N", 0.8333, 0.6667, 0.1855], ["N", 0.8333, 0.1667, 0.1855], ["Ga", 0.0, 0.5, 0.2285], ["Ga", 0.1667, 0.8333, 0.2285], ["Ga", 0.0, 0.0, 0.2285], ["Ga", 0.1667, 0.3333, 0.2285], ["Ga", 0.3333, 0.6667, 0.2285], ["Ga", 0.3333, 0.1667, 0.2285], ["Ga", 0.5, 0.5, 0.2285], ["Ga", 0.6667, 0.8333, 0.2285], ["Ga", 0.5, 0.0, 0.2285], ["Ga", 0.6667, 0.3333, 0.2285], ["Ga", 0.8333, 0.6667, 0.2285], ["Ga", 0.8333, 0.1667, 0.2285], ["N", 0.1667, 0.6667, 0.2426], ["N", 0.3333, 1.0, 0.2426], ["N", 0.1667, 0.1667, 0.2426], ["N", 0.3333, 0.5, 0.2426], ["N", 0.5, 0.8333, 0.2426], ["N", 0.5, 0.3333, 0.2426], ["N", 0.6667, 0.6667, 0.2426], ["N", 0.8333, 1.0, 0.2426], ["N", 0.6667, 0.1667, 0.2426], ["N", 0.8333, 0.5, 0.2426], ["N", 0.0, 0.8333, 0.2426], ["N", 1.0, 0.3333, 0.2426], ["H", 0.3333, 1.0, 0.2651], ["H", 0.1667, 0.1667, 0.2651], ["H", 0.3333, 0.5, 0.2651], ["H", 0.5, 0.8333, 0.2651], ["H", 0.6667, 0.6667, 0.2651], ["H", 0.6667, 0.1667, 0.2651], ["H", 0.8333, 0.5, 0.2651], ["H", 0.0, 0.8333, 0.2651], ["H", 1.0, 0.3333, 0.2651], ["O", 0.0409, 0.9085, 0.7362], ["Ti", 0.3069, 0.4841, 0.6777], ["O", 0.2187, 0.5651, 0.7492], ["Ti", 0.6603, 0.272, 0.8791], ["O", 0.8375, 0.2272, 0.8177], ["O", 0.298, 0.1083, 0.6571], ["O", 0.8306, 0.4022, 0.9003], ["O", 0.1394, 0.2763, 0.8016], ["O", 0.658, 0.3887, 0.6565], ["O", 0.2804, 0.9243, 0.916], ["O", 0.9153, 0.8022, 0.7987], ["O", 0.1235, 0.8514, 0.9625], ["O", 0.5634, 0.5458, 0.8255], ["O", 0.5957, 0.321, 0.8472], ["Ti", 0.8937, 0.9751, 0.8689], ["O", 0.8671, 0.1784, 0.9591], ["O", 0.7017, 0.3996, 0.7877], ["Ti", 0.7137, 0.1578, 0.7285], ["O", 0.9766, 0.0656, 0.7691], ["Si", 0.3533, 0.5467, 0.7423], ["O", 0.3643, 0.1426, 0.9608], ["O", 0.2708, 0.6249, 0.8172], ["O", 0.8858, 0.0383, 0.8253], ["O", 0.8445, 0.7259, 0.9605], ["O", 0.5482, 0.0028, 0.814], ["Ti", 0.868, 0.6534, 0.8735], ["Ti", 0.3261, 0.9777, 0.6752], ["O", 0.1374, 0.7867, 0.8274], ["O", 0.4831, 0.0045, 0.6587], ["Ti", 0.125, 0.6351, 0.6799], ["O", 0.4221, 0.5455, 0.7743], ["O", 0.8137, 0.8549, 0.7013], ["Ti", 0.2784, 0.2061, 0.7174], ["O", 0.1545, 0.3403, 0.9605], ["O", 0.058, 0.4154, 0.8502], ["O", 0.7212, 0.9355, 0.8686], ["Ti", 0.9474, 0.9961, 0.7282], ["O", 0.965, 0.0172, 0.9085], ["O", 0.2075, 0.5497, 0.9046], ["Ti", 0.6946, 0.032, 0.8344], ["O", 0.0445, 0.6241, 0.872], ["O", 0.0914, 0.4409, 0.6952], ["O", 0.1626, 0.0456, 0.8026], ["O", 0.1742, 0.3222, 0.6586], ["O", 0.4494, 0.3088, 0.7024], ["O", 0.9906, 0.5447, 0.6551], ["Ti", 0.3795, 0.6958, 0.8867], ["Ti", 0.1885, 0.8572, 0.733], ["Si", 0.1404, 0.1516, 0.782], ["O", 0.0386, 0.6403, 0.7167], ["O", 0.4572, 0.5087, 0.6589], ["Si", 0.824, 0.8442, 0.6651], ["O", 0.8964, 0.3677, 0.7485], ["O", 0.5493, 0.994, 0.732], ["O", 0.259, 0.214, 0.7571], ["O", 0.4791, 0.9542, 0.9608], ["O", 0.0155, 0.0308, 0.9615], ["O", 0.9649, 0.9855, 0.656], ["Ti", 0.0024, 0.2549, 0.6857], ["O", 0.6912, 0.1423, 0.8657], ["Ti", 0.6324, 0.4028, 0.6943], ["O", 0.6548, 0.8256, 0.8114], ["Ti", 0.6728, 0.4659, 0.8219], ["Ti", 0.0198, 0.174, 0.9352], ["O", 0.88, 0.214, 0.6575], ["Ti", 0.034, 0.4584, 0.8882], ["O", 0.3021, 0.4176, 0.7185], ["O", 0.3093, 0.796, 0.8707], ["O", 0.3672, 0.6683, 0.9602], ["O", 0.4764, 0.6693, 0.7217], ["O", 0.8929, 0.8158, 0.8594], ["O", 0.4599, 0.662, 0.8539], ["Ti", 0.5099, 0.5287, 0.8669], ["Ti", 0.3201, 0.4537, 0.9357], ["O", 0.9727, 0.4767, 0.9593], ["Ti", 0.1069, 0.8585, 0.7955], ["Ti", 0.8468, 0.3294, 0.9403], ["Ti", 0.8147, 0.3274, 0.785], ["O", 0.1789, 0.8155, 0.6567], ["O", 0.2826, 0.0407, 0.7137], ["Ti", 0.1061, 0.5978, 0.8273], ["O", 0.0033, 0.7734, 0.905], ["O", 0.4423, 0.4581, 0.9605], ["Ti", 0.1838, 0.8513, 0.8826], ["O", 0.0882, 0.1464, 0.7069], ["O", 0.4375, 0.5533, 0.904], ["O", 0.8598, 0.1321, 0.716], ["O", 0.2101, 0.0258, 0.8723], ["O", 0.4926, 0.827, 0.9135], ["O", 0.9757, 0.2929, 0.9119], ["O", 0.4552, 0.7937, 0.7781], ["Ti", 0.9917, 0.8564, 0.9412], ["O", 0.3093, 0.9429, 0.7676], ["O", 0.9993, 0.4935, 0.7959], ["Ti", 0.4234, 0.0642, 0.9355], ["Ti", 0.4898, 0.9688, 0.7713], ["O", 0.6818, 0.5645, 0.8827], ["Ti", 0.6615, 0.7162, 0.7234], ["Ti", 0.8237, 0.8927, 0.7928], ["O", 0.8283, 0.7042, 0.6573], ["Ti", 0.2201, 0.1936, 0.8788], ["O", 0.6784, 0.5692, 0.7178], ["O", 0.0858, 0.7242, 0.7672], ["O", 0.2856, 0.6273, 0.6598], ["Ti", 0.0498, 0.5502, 0.7501], ["O", 0.2777, 0.8181, 0.7051], ["O", 0.3677, 0.3445, 0.8646], ["Si", 0.4995, 0.8192, 0.9485], ["O", 0.6842, 0.1512, 0.77], ["O", 0.6835, 0.2863, 0.7109], ["O", 0.219, 0.2643, 0.9161], ["O", 0.5285, 0.1881, 0.9072], ["Ti", 0.0102, 0.2458, 0.8286], ["O", 0.7528, 0.8355, 0.7545], ["O", 0.0592, 0.177, 0.8618], ["O", 0.6448, 0.8456, 0.9615], ["Ti", 0.4578, 0.6732, 0.8047], ["O", 0.8456, 0.5617, 0.8377], ["O", 0.6802, 0.8371, 0.6554], ["O", 0.689, 0.2917, 0.96]]}, "structure_after_r2scan": {"lattice_angstrom": [[9.567, 5.524, 0.0], [-9.567, 5.524, 0.0], [0.0, 0.0, 45.456]], "sites_fractional": [["Ga", 0.9977, 0.5026, 0.6155], ["Ga", 0.166, 0.8319, 0.6164], ["Ga", 0.0009, 0.003, 0.6157], ["Ga", 0.1677, 0.3323, 0.6153], ["Ga", 0.329, 0.6654, 0.6176], ["Ga", 0.3298, 0.1619, 0.6176], ["Ga", 0.4985, 0.502, 0.6179], ["Ga", 0.6659, 0.8344, 0.6166], ["Ga", 0.5001, 0.0022, 0.618], ["Ga", 0.6664, 0.3397, 0.6188], ["Ga", 0.8336, 0.6693, 0.6179], ["Ga", 0.8377, 0.1705, 0.6182], ["N", 0.1668, 0.6667, 0.6021], ["N", 0.3336, 0.9984, 0.6022], ["N", 0.1672, 0.1667, 0.6023], ["N", 0.3324, 0.5018, 0.6027], ["N", 0.4973, 0.8328, 0.6044], ["N", 0.4961, 0.3327, 0.6044], ["N", 0.6647, 0.6656, 0.603], ["N", 0.8324, 0.0038, 0.6023], ["N", 0.6691, 0.1716, 0.6052], ["N", 0.8312, 0.503, 0.6028], ["N", 0.0016, 0.835, 0.6027], ["N", 0.0025, 0.3374, 0.6029], ["Ga", 0.1672, 0.667, 0.5598], ["Ga", 0.3333, 0.9997, 0.5601], ["Ga", 0.167, 0.1663, 0.5598], ["Ga", 0.3336, 0.5007, 0.5601], ["Ga", 0.4994, 0.8332, 0.5608], ["Ga", 0.4993, 0.3333, 0.561], ["Ga", 0.6665, 0.6662, 0.5604], ["Ga", 0.8331, 0.0008, 0.56], ["Ga", 0.6672, 0.1676, 0.5612], ["Ga", 0.8326, 0.5007, 0.5602], ["Ga", 0.0003, 0.8332, 0.5602], ["Ga", 0.0002, 0.3337, 0.56], ["N", 0.0, 0.5, 0.546], ["N", 0.1667, 0.8333, 0.546], ["N", 0.0, 0.0, 0.546], ["N", 0.1667, 0.3333, 0.546], ["N", 0.3333, 0.6667, 0.546], ["N", 0.3333, 0.1667, 0.546], ["N", 0.5, 0.5, 0.546], ["N", 0.6667, 0.8333, 0.546], ["N", 0.5, 0.0, 0.546], ["N", 0.6667, 0.3333, 0.546], ["N", 0.8333, 0.6667, 0.546], ["N", 0.8333, 0.1667, 0.546], ["Ga", 0.0, 0.5, 0.503], ["Ga", 0.1667, 0.8333, 0.503], ["Ga", 0.0, 0.0, 0.503], ["Ga", 0.1667, 0.3333, 0.503], ["Ga", 0.3333, 0.6667, 0.503], ["Ga", 0.3333, 0.1667, 0.503], ["Ga", 0.5, 0.5, 0.503], ["Ga", 0.6667, 0.8333, 0.503], ["Ga", 0.5, 0.0, 0.503], ["Ga", 0.6667, 0.3333, 0.503], ["Ga", 0.8333, 0.6667, 0.503], ["Ga", 0.8333, 0.1667, 0.503], ["N", 0.1667, 0.6667, 0.4889], ["N", 0.3333, 1.0, 0.4889], ["N", 0.1667, 0.1667, 0.4889], ["N", 0.3333, 0.5, 0.4889], ["N", 0.5, 0.8333, 0.4889], ["N", 0.5, 0.3333, 0.4889], ["N", 0.6667, 0.6667, 0.4889], ["N", 0.8333, 1.0, 0.4889], ["N", 0.6667, 0.1667, 0.4889], ["N", 0.8333, 0.5, 0.4889], ["N", 0.0, 0.8333, 0.4889], ["N", 1.0, 0.3333, 0.4889], ["Ga", 0.1667, 0.6667, 0.4458], ["Ga", 0.3333, 1.0, 0.4458], ["Ga", 0.1667, 0.1667, 0.4458], ["Ga", 0.3333, 0.5, 0.4458], ["Ga", 0.5, 0.8333, 0.4458], ["Ga", 0.5, 0.3333, 0.4458], ["Ga", 0.6667, 0.6667, 0.4458], ["Ga", 0.8333, 1.0, 0.4458], ["Ga", 0.6667, 0.1667, 0.4458], ["Ga", 0.8333, 0.5, 0.4458], ["Ga", 0.0, 0.8333, 0.4458], ["Ga", 1.0, 0.3333, 0.4458], ["N", 0.0, 0.5, 0.4318], ["N", 0.1667, 0.8333, 0.4318], ["N", 0.0, 0.0, 0.4318], ["N", 0.1667, 0.3333, 0.4318], ["N", 0.3333, 0.6667, 0.4318], ["N", 0.3333, 0.1667, 0.4318], ["N", 0.5, 0.5, 0.4318], ["N", 0.6667, 0.8333, 0.4318], ["N", 0.5, 0.0, 0.4318], ["N", 0.6667, 0.3333, 0.4318], ["N", 0.8333, 0.6667, 0.4318], ["N", 0.8333, 0.1667, 0.4318], ["Ga", 0.0, 0.5, 0.3887], ["Ga", 0.1667, 0.8333, 0.3887], ["Ga", 0.0, 0.0, 0.3887], ["Ga", 0.1667, 0.3333, 0.3887], ["Ga", 0.3333, 0.6667, 0.3887], ["Ga", 0.3333, 0.1667, 0.3887], ["Ga", 0.5, 0.5, 0.3887], ["Ga", 0.6667, 0.8333, 0.3887], ["Ga", 0.5, 0.0, 0.3887], ["Ga", 0.6667, 0.3333, 0.3887], ["Ga", 0.8333, 0.6667, 0.3887], ["Ga", 0.8333, 0.1667, 0.3887], ["N", 0.1667, 0.6667, 0.3746], ["N", 0.3333, 1.0, 0.3746], ["N", 0.1667, 0.1667, 0.3746], ["N", 0.3333, 0.5, 0.3746], ["N", 0.5, 0.8333, 0.3746], ["N", 0.5, 0.3333, 0.3746], ["N", 0.6667, 0.6667, 0.3746], ["N", 0.8333, 1.0, 0.3746], ["N", 0.6667, 0.1667, 0.3746], ["N", 0.8333, 0.5, 0.3746], ["N", 0.0, 0.8333, 0.3746], ["N", 1.0, 0.3333, 0.3746], ["H", 0.3333, 1.0, 0.3522], ["H", 0.1667, 0.1667, 0.3522], ["H", 0.3333, 0.5, 0.3522], ["H", 0.5, 0.8333, 0.3522], ["H", 0.6667, 0.6667, 0.3522], ["H", 0.6667, 0.1667, 0.3522], ["H", 0.8333, 0.5, 0.3522], ["H", 0.0, 0.8333, 0.3522], ["H", 1.0, 0.3333, 0.3522], ["Ga", 0.9981, 0.4976, 0.9999], ["Ga", 0.1639, 0.8352, 0.0003], ["Ga", 0.0037, 0.003, 0.0025], ["Ga", 0.1663, 0.3341, 0.0012], ["Ga", 0.3356, 0.6656, 0.0006], ["Ga", 0.3366, 0.1646, 0.9999], ["Ga", 0.4965, 0.496, 0.9999], ["Ga", 0.6682, 0.8327, 0.0009], ["Ga", 0.5005, 0.9955, 0.002], ["Ga", 0.6673, 0.3262, 0.9975], ["Ga", 0.8343, 0.6715, 0.9988], ["Ga", 0.8362, 0.1631, 0.9998], ["N", 0.1662, 0.6663, 0.0124], ["N", 0.3343, 0.9976, 0.0145], ["N", 0.1736, 0.1702, 0.0144], ["N", 0.3324, 0.4993, 0.0149], ["N", 0.4998, 0.8307, 0.0157], ["N", 0.5046, 0.332, 0.013], ["N", 0.6641, 0.663, 0.0133], ["N", 0.8347, 0.999, 0.0148], ["N", 0.6689, 0.1631, 0.0139], ["N", 0.8302, 0.4998, 0.0122], ["N", 0.9985, 0.8338, 0.0156], ["N", 0.999, 0.3325, 0.0148], ["Ga", 0.1667, 0.6667, 0.0565], ["Ga", 0.3332, 0.9996, 0.0573], ["Ga", 0.1682, 0.1676, 0.0573], ["Ga", 0.3333, 0.5001, 0.0574], ["Ga", 0.4999, 0.833, 0.0578], ["Ga", 0.5012, 0.3333, 0.0564], ["Ga", 0.6665, 0.666, 0.0566], ["Ga", 0.8332, 0.0001, 0.0575], ["Ga", 0.6674, 0.1667, 0.0569], ["Ga", 0.8322, 0.5, 0.0561], ["Ga", 0.9994, 0.8329, 0.0577], ["Ga", 0.9997, 0.3332, 0.0573], ["N", 0.0, 0.5, 0.0712], ["N", 0.1667, 0.8333, 0.0712], ["N", 0.0, 0.0, 0.0712], ["N", 0.1667, 0.3333, 0.0712], ["N", 0.3333, 0.6667, 0.0712], ["N", 0.3333, 0.1667, 0.0712], ["N", 0.5, 0.5, 0.0712], ["N", 0.6667, 0.8333, 0.0712], ["N", 0.5, 0.0, 0.0712], ["N", 0.6667, 0.3333, 0.0712], ["N", 0.8333, 0.6667, 0.0712], ["N", 0.8333, 0.1667, 0.0712], ["Ga", 0.0, 0.5, 0.1143], ["Ga", 0.1667, 0.8333, 0.1143], ["Ga", 0.0, 0.0, 0.1143], ["Ga", 0.1667, 0.3333, 0.1143], ["Ga", 0.3333, 0.6667, 0.1143], ["Ga", 0.3333, 0.1667, 0.1143], ["Ga", 0.5, 0.5, 0.1143], ["Ga", 0.6667, 0.8333, 0.1143], ["Ga", 0.5, 0.0, 0.1143], ["Ga", 0.6667, 0.3333, 0.1143], ["Ga", 0.8333, 0.6667, 0.1143], ["Ga", 0.8333, 0.1667, 0.1143], ["N", 0.1667, 0.6667, 0.1284], ["N", 0.3333, 1.0, 0.1284], ["N", 0.1667, 0.1667, 0.1284], ["N", 0.3333, 0.5, 0.1284], ["N", 0.5, 0.8333, 0.1284], ["N", 0.5, 0.3333, 0.1284], ["N", 0.6667, 0.6667, 0.1284], ["N", 0.8333, 1.0, 0.1284], ["N", 0.6667, 0.1667, 0.1284], ["N", 0.8333, 0.5, 0.1284], ["N", 0.0, 0.8333, 0.1284], ["N", 1.0, 0.3333, 0.1284], ["Ga", 0.1667, 0.6667, 0.1714], ["Ga", 0.3333, 1.0, 0.1714], ["Ga", 0.1667, 0.1667, 0.1714], ["Ga", 0.3333, 0.5, 0.1714], ["Ga", 0.5, 0.8333, 0.1714], ["Ga", 0.5, 0.3333, 0.1714], ["Ga", 0.6667, 0.6667, 0.1714], ["Ga", 0.8333, 1.0, 0.1714], ["Ga", 0.6667, 0.1667, 0.1714], ["Ga", 0.8333, 0.5, 0.1714], ["Ga", 0.0, 0.8333, 0.1714], ["Ga", 1.0, 0.3333, 0.1714], ["N", 0.0, 0.5, 0.1855], ["N", 0.1667, 0.8333, 0.1855], ["N", 0.0, 0.0, 0.1855], ["N", 0.1667, 0.3333, 0.1855], ["N", 0.3333, 0.6667, 0.1855], ["N", 0.3333, 0.1667, 0.1855], ["N", 0.5, 0.5, 0.1855], ["N", 0.6667, 0.8333, 0.1855], ["N", 0.5, 0.0, 0.1855], ["N", 0.6667, 0.3333, 0.1855], ["N", 0.8333, 0.6667, 0.1855], ["N", 0.8333, 0.1667, 0.1855], ["Ga", 0.0, 0.5, 0.2285], ["Ga", 0.1667, 0.8333, 0.2285], ["Ga", 0.0, 0.0, 0.2285], ["Ga", 0.1667, 0.3333, 0.2285], ["Ga", 0.3333, 0.6667, 0.2285], ["Ga", 0.3333, 0.1667, 0.2285], ["Ga", 0.5, 0.5, 0.2285], ["Ga", 0.6667, 0.8333, 0.2285], ["Ga", 0.5, 0.0, 0.2285], ["Ga", 0.6667, 0.3333, 0.2285], ["Ga", 0.8333, 0.6667, 0.2285], ["Ga", 0.8333, 0.1667, 0.2285], ["N", 0.1667, 0.6667, 0.2426], ["N", 0.3333, 1.0, 0.2426], ["N", 0.1667, 0.1667, 0.2426], ["N", 0.3333, 0.5, 0.2426], ["N", 0.5, 0.8333, 0.2426], ["N", 0.5, 0.3333, 0.2426], ["N", 0.6667, 0.6667, 0.2426], ["N", 0.8333, 1.0, 0.2426], ["N", 0.6667, 0.1667, 0.2426], ["N", 0.8333, 0.5, 0.2426], ["N", 0.0, 0.8333, 0.2426], ["N", 1.0, 0.3333, 0.2426], ["H", 0.3333, 1.0, 0.2651], ["H", 0.1667, 0.1667, 0.2651], ["H", 0.3333, 0.5, 0.2651], ["H", 0.5, 0.8333, 0.2651], ["H", 0.6667, 0.6667, 0.2651], ["H", 0.6667, 0.1667, 0.2651], ["H", 0.8333, 0.5, 0.2651], ["H", 0.0, 0.8333, 0.2651], ["H", 1.0, 0.3333, 0.2651], ["O", 0.0795, 0.9319, 0.7374], ["Ti", 0.3103, 0.4833, 0.6764], ["O", 0.2485, 0.5854, 0.7464], ["Ti", 0.6664, 0.3106, 0.8802], ["O", 0.8693, 0.2507, 0.822], ["O", 0.3022, 0.1098, 0.6564], ["O", 0.8447, 0.421, 0.9023], ["O", 0.1653, 0.2806, 0.8049], ["O", 0.6742, 0.3922, 0.6575], ["O", 0.3202, 0.9467, 0.9161], ["O", 0.9271, 0.7965, 0.8009], ["O", 0.136, 0.8629, 0.9618], ["O", 0.5681, 0.5377, 0.8261], ["O", 0.6136, 0.3188, 0.8422], ["Ti", 0.9045, 0.9736, 0.8705], ["O", 0.8687, 0.1773, 0.959], ["O", 0.7439, 0.4335, 0.7869], ["Ti", 0.7561, 0.1773, 0.7322], ["O", 0.0045, 0.0829, 0.77], ["Si", 0.3819, 0.5625, 0.742], ["O", 0.3697, 0.1518, 0.9604], ["O", 0.2969, 0.6289, 0.8183], ["O", 0.8992, 0.0456, 0.8277], ["O", 0.8527, 0.7261, 0.9596], ["O", 0.5884, 0.0104, 0.8178], ["Ti", 0.8799, 0.6441, 0.877], ["Ti", 0.3296, 0.9822, 0.6751], ["O", 0.154, 0.7886, 0.8292], ["O", 0.4824, 0.0026, 0.6583], ["Ti", 0.1286, 0.6332, 0.68], ["O", 0.4376, 0.5458, 0.7741], ["O", 0.8403, 0.8679, 0.702], ["Ti", 0.3093, 0.2319, 0.7192], ["O", 0.1571, 0.342, 0.9605], ["O", 0.089, 0.4253, 0.8534], ["O", 0.7413, 0.9598, 0.872], ["Ti", 0.9759, 0.0099, 0.7299], ["O", 0.9775, 0.0181, 0.9097], ["O", 0.2216, 0.5479, 0.9078], ["Ti", 0.7258, 0.0746, 0.8418], ["O", 0.0577, 0.6255, 0.875], ["O", 0.1081, 0.4343, 0.6933], ["O", 0.181, 0.0439, 0.8017], ["O", 0.1856, 0.3199, 0.6565], ["O", 0.482, 0.3284, 0.7034], ["O", 0.9968, 0.5398, 0.6551], ["Ti", 0.3973, 0.6937, 0.8878], ["Ti", 0.2435, 0.9076, 0.7369], ["Si", 0.1654, 0.1607, 0.7834], ["O", 0.0298, 0.6029, 0.716], ["O", 0.4619, 0.5122, 0.6575], ["Si", 0.8389, 0.8551, 0.6657], ["O", 0.9333, 0.3751, 0.7524], ["O", 0.6016, 0.0044, 0.7354], ["O", 0.2869, 0.2306, 0.759], ["O", 0.4946, 0.9664, 0.9603], ["O", 0.019, 0.0341, 0.9623], ["O", 0.9768, 0.9983, 0.6558], ["Ti", 0.018, 0.2503, 0.684], ["O", 0.7048, 0.1758, 0.872], ["Ti", 0.664, 0.4113, 0.6957], ["O", 0.6788, 0.7999, 0.8102], ["Ti", 0.6946, 0.4777, 0.8215], ["Ti", 0.0257, 0.1754, 0.9361], ["O", 0.8891, 0.2127, 0.6573], ["Ti", 0.0496, 0.4641, 0.8908], ["O", 0.33, 0.4344, 0.7177], ["O", 0.3151, 0.7817, 0.8713], ["O", 0.3734, 0.6787, 0.9601], ["O", 0.5146, 0.6879, 0.7243], ["O", 0.8739, 0.7979, 0.8647], ["O", 0.4855, 0.6673, 0.8559], ["Ti", 0.5202, 0.5214, 0.8672], ["Ti", 0.3236, 0.4557, 0.9357], ["O", 0.9666, 0.4701, 0.9597], ["Ti", 0.1114, 0.8534, 0.7977], ["Ti", 0.8467, 0.3252, 0.9398], ["Ti", 0.8486, 0.3493, 0.788], ["O", 0.1833, 0.8146, 0.657], ["O", 0.3247, 0.0708, 0.7136], ["Ti", 0.1385, 0.609, 0.8307], ["O", 0.0253, 0.7837, 0.9061], ["O", 0.4477, 0.4647, 0.9605], ["Ti", 0.206, 0.8572, 0.8861], ["O", 0.1206, 0.1582, 0.7072], ["O", 0.446, 0.5457, 0.9041], ["O", 0.8916, 0.1412, 0.7172], ["O", 0.2181, 0.0208, 0.8725], ["O", 0.5091, 0.8297, 0.9135], ["O", 0.975, 0.2904, 0.9122], ["O", 0.4846, 0.8011, 0.7806], ["Ti", 0.9998, 0.8631, 0.9416], ["O", 0.3727, 0.9789, 0.768], ["O", 0.0296, 0.5166, 0.7989], ["Ti", 0.4565, 0.0996, 0.9364], ["Ti", 0.537, 0.9839, 0.7738], ["O", 0.6829, 0.5252, 0.8826], ["Ti", 0.6959, 0.728, 0.7253], ["Ti", 0.8442, 0.8994, 0.7952], ["O", 0.8428, 0.7155, 0.657], ["Ti", 0.2375, 0.1915, 0.881], ["O", 0.7123, 0.5816, 0.7181], ["O", 0.1249, 0.7517, 0.7661], ["O", 0.2903, 0.629, 0.6593], ["Ti", 0.0786, 0.568, 0.7506], ["O", 0.2734, 0.823, 0.7074], ["O", 0.376, 0.339, 0.8637], ["Si", 0.5089, 0.8279, 0.9487], ["O", 0.7141, 0.1729, 0.7736], ["O", 0.7154, 0.2923, 0.7121], ["O", 0.2245, 0.2657, 0.9169], ["O", 0.5191, 0.2225, 0.905], ["Ti", 0.0374, 0.2539, 0.8318], ["O", 0.7936, 0.8542, 0.7553], ["O", 0.0767, 0.1738, 0.8639], ["O", 0.6524, 0.8479, 0.9616], ["Ti", 0.4796, 0.6716, 0.8053], ["O", 0.8632, 0.5685, 0.8405], ["O", 0.6935, 0.8451, 0.6562], ["O", 0.6735, 0.2736, 0.9574]]}, "definitions": "The barrier for holes is the channel's valence edge less the insulator's, and that for electrons is the insulator's conduction edge less the channel's. By our own rule, the glass's valence edge passes over one filled level for every 20 anions, which in oxides usually puts it 0.2 to 0.7 eV under the highest, and with nitrogen can put it further. Its conduction edge passes over up to as many empty levels that are spread over fewer than ten atoms.", "run_times": ["r²SCAN and HSE06 on the channel's crystal (4 atoms): 11 s on 16 vCPUs (Intel Xeon).", "melt, quench and vibrations of the glass with PET-MAD, 6 runs (108 atoms): 3,238 to 3,544 s each on 4 vCPUs (AMD EPYC).", "r²SCAN relaxation of the glass in the DFT code, 6 runs (108 atoms): 211 to 749 s each on 16 vCPUs (AMD EPYC, Intel Xeon).", "levels of the glass in the DFT code, once with HSE06 and twice with dielectric-dependent PBE0, 6 runs (108 atoms): 334 to 877 s each on 16 vCPUs (AMD EPYC, Intel Xeon).", "melt and quench of the insulator on the channel with PET-MAD, 10 runs (288 atoms): 1,422 to 3,079 s each on 16 vCPUs (AMD EPYC, Intel Xeon).", "r²SCAN relaxation of the stack in the DFT code, 10 runs (378 atoms): 471 to 1,401 s each on 16 vCPUs (AMD EPYC, Intel Xeon)."]}